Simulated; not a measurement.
{"formula": "BaEu6H2Si3B6O26", "space_group": "P6mm", "property": "Bader charges", "method": {"name": "r²SCAN, with Bader's analysis of the density", "program": "our DFT code", "known_error": "In our tests on over 100 crystals, our DFT code's and VASP's mean charges of an element differed by 0.01 e in the median, and by about 0.3 e at most, in perchlorates, where our DFT code's match a calculation with all the electrons."}, "notes": ["Sites are numbered by element in the order of the structure's list, and are given only where an element's atoms differ by 0.05 e or more.", "A Bader charge is not an oxidation state: in a salt it's usually smaller, and in an alloy it also counts how the atoms share the space.", "Our own script averages the atoms' charges, and gives any maximum of the density on a bond between two like atoms of a non-metal or metalloid to those atoms.", "The remaining notes are on the crystal's structure and ground state.", "r²SCAN puts Eu's filled 4f levels too high, which narrows the gap of a compound of divalent Eu or closes it, and its volume can be 5% too small. It also binds trivalent Eu too weakly, by about 0.6 eV for each Eu atom beyond its usual error, in our test against measurement.", "Beside the open 4f shell of trivalent Ce, Eu or Yb, the gap in r²SCAN usually opens at the 4f levels, and was 4 to 8 times too narrow in our tests on five oxides.", "r²SCAN can choose the wrong magnetic order, or give one to a crystal that really has none."], "caution": "The crystal's structure or ground state is in some doubt; see the notes after the results.", "structure": {"cell": {"a": 10.789, "c": 4.747}, "sites": [["Ba", "1a", 0, 0, 0.0089], ["Eu", "6e", 0.2156, 0.7844, 0.0136], ["H", "2b", "1/3", "2/3", 0.4401], ["Si", "3c", 0.5, 0, 0.5693], ["B", "6d", 0.2501, 0, 0.4991], ["O", "2b", "1/3", "2/3", 0.2354], ["O", "6d", 0.2614, 0, 0.7959], ["O", "6d", 0.3797, 0, 0.3523], ["O", "6e", 0.1262, 0.8738, 0.378], ["O", "6e", 0.4281, 0.5719, 0.7596]], "relaxed_in": "r²SCAN", "starting_structure": "a measured one from the Crystallography Open Database"}, "values": {"mean_charges_e": {"Ba": 1.67, "Eu": 2.18, "H": 0.61, "Si": 3.31, "B": 2.44, "O": -1.56}, "charges_of_unlike_sites_e": {"O1": -1.33, "O2": -1.51, "O3": -1.64, "O4": -1.61, "O5": -1.55}, "mean_basin_volumes_Å3": {"Ba": 24.1, "Eu": 14.8, "H": 1.9, "Si": 2.7, "B": 1.2, "O": 13.3}}, "ground_state": {"method": "r²SCAN", "program": "our DFT code", "energy_above_hull_meV_per_atom": 0, "magnetic_order": "ferromagnetic", "kind_of_order_is_decided_in_this_method": false}, "notes_on_the_results": {"notes": ["The remaining notes are on the crystal's structure and ground state.", "Its Eu has a moment of about 6 μB, which marks it as trivalent, or nearly so. The real trivalent ion has no moment in its ground state, since its orbital moment, which is left out here, cancels its spin. r²SCAN also puts its one empty majority-spin 4f level at or just above the Fermi level, which closes any real gap or makes it far too narrow.", "The magnetic order is undecided, since the lowest states are too close to rank with confidence.", "The gap depends on the order: in r²SCAN and on the same k-points, another state, with opposed spins and no net moment, has a gap that is 0.07 eV wider."]}, "run_times": {"this_property": ["Our DFT code, r²SCAN single point with Bader charges (44 atoms, 128 k-points, spin-polarised): 2.7 min on 16 vCPUs (AMD EPYC)."]}}